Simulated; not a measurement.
{"property": "core-level binding energies and their shifts (XPS)", "surface": "hydroxylated monoclinic HfO₂(001), with 7.6 bridging OH per nm²", "species": "What this step leaves on the surface.", "step": "First ligand exchange, on hydroxylated monoclinic HfO₂(001), with 7.6 bridging OH per nm²: Ta(NtBu)(NEt₂)₃ binds at O–H and loses NEt₂ as HNEt₂", "equation": "O–H* + Ta(NtBu)(NEt₂)₃ → O–Ta(NtBu)(NEt₂)₂* + HNEt₂", "notation": "A star marks what is bound to the surface. NtBu is tert-butylimido and NEt₂ is diethylamido.", "molecules": ["Ta(NtBu)(NEt₂)₃, (tert-butylimido)tris(diethylamido)tantalum (TBTDET)", "HNEt₂, diethylamine"], "structure_from": "r²SCAN+rVV10 in our DFT code relaxed it, after a search with a learned potential. In that functional the step's energy is -2.61 eV, where a negative one is downhill. That doesn't show that the step occurs, and the product may have lower forms.", "series": ["Core levels after a step on several surfaces: Ta(NtBu)(NEt₂)₃ binds at X–H and loses NEt₂ as HNEt₂, changing the surface", "Core levels after a step on hydroxylated monoclinic HfO₂(001), with 7.6 bridging OH per nm²: Ta(NtBu)(NEt₂)₃ loses one NEt₂ after another, the first as it arrives from the gas, changing the number of ligands already lost"], "slab": "The slab was cut from the bulk crystal, with 4 trilayers, of which the lowest is held. Water was split on it, at places that were sought with the learned potential PET-MAD and ranked in r²SCAN+rVV10. Its back has the same ending, which is held too. Here its cell has 72 O, 32 Hf, 44 H, Ta, 12 C and 3 N in all, on 1.06 nm², which makes 0.95 of the added species per nm².", "definition": "A binding energy is the energy that takes one electron out of that atom's core shell, with the other electrons relaxed and the nuclei held, as in the main line of an X-ray photoelectron spectrum (XPS). It counts from the clean face's vacuum level, with the substrate's own lines held where they are on the clean face, as spectra are aligned in practice. A measured spectrum counts from the sample's Fermi level, and so lies several eV lower, so it's the distances between the lines here, the substrate's included, that compare with one. A shift is this line less the other, so that a positive one is a higher binding energy. Its initial-state part is the change in the depth of the shell's Kohn–Sham level without a hole, and its final-state part is the rest, which is negative where the hole is better screened. Satellites, multiplets and vibrations are left out.", "method": "Plane-wave PAW DFT in VASP 6.6.1, in r²SCAN, HSE06 and PBEsol, all on that one structure, with a cutoff of 450 eV, real-space projectors, Gaussian smearing of 0.05 eV, the Γ point, and the Coulomb kernel cut off across the vacuum. The PAW files are O, Hf_sv_GW, H, Ta_pv, C and N_GW. Each energy is the difference of two self-consistent total energies, with and without the hole (ΔSCF). The hole is spherical and has no spin, and the rest of the core is frozen. The runs have no spin. The electron leaves the slab. Our own classical correction turns the thin slab, with a hole in every cell, into a thick solid with one hole. It treats the hole as a charge in a layered dielectric (after Komsa and Pasquarello, Phys. Rev. Lett. 110, 095505, 2013), whose permittivity is the slab's own answer to a field in r²SCAN. With a hole the bands' fillings are held, with few or no empty bands, so VASP's warnings of too few bands and of their order are expected. The energy is minimised until a step gains under 3 meV, or for at most 16 steps (twice, if those still gain over 30), in PBEsol from the ground state's orbitals, and then in each other functional from the last one's. That aims at the state which grows out of the ground state, though where the hole pulls an empty level down, electrons can drift into it. Charges are Bader's, from critic2, and count the hole's own. They're only a rough guide to a shift, since a hole makes its atom's basin swell, and the border between two atoms of one element moves easily. So a species' gain of Bader electrons overstates what the hole draws from the slab, most of all where its atom is bonded to the surface. A bond here is a distance within about 0.4 Å of the sum of two covalent radii.", "scale": "The calculation gives only differences, so each functional is made to match one measured line of each element, which no shift depends on: Ta 4f7/2 at 21.6 eV from the Fermi level in tantalum (as given by the X-Ray Data Booklet), with HSE06 made to match r²SCAN on TaCl5 gas instead; N 1s at 405.52 eV in NH3 gas (as given by Jana and Herbert, 2023); C 1s at 290.84 eV in CH4 gas (as given by Wang and Chong, 2025); O 1s at 539.9 eV in H2O gas (as given by Ozaki et al., 2016); Hf 4f7/2 at 14.2 eV from the Fermi level in hafnium (as given by the X-Ray Data Booklet), with HSE06 made to match r²SCAN on HfCl4 gas instead. ", "known_errors": "Our lab check was on OH, water and small molecules on oxides, half of them on TiO₂. r²SCAN missed 14 measured shifts between two lines of one element in one sample by 0.30 eV on average, or 11% of their mean size (HSE06 by 0.31 eV and PBEsol by 0.29 eV), and by 1.1 at most, and had the right sign in 14 of the 14 of 0.2 eV or more. It missed 4 distances between lines of unlike elements by 0.34 eV on average, or 0.16% (HSE06 by 0.26 eV and PBEsol by 0.53 eV), and by 0.5 at most. That met our own marks. It had no case like this one, with such a species on this sort of substrate, so these values' errors may be larger. A transition metal's own line in a compound is less sure: r²SCAN missed 6 measured shifts of Ti, Cr, Fe and Co between gases by 0.45 eV on average, or 18% (HSE06 by 0.30 eV). The scale of Ta and Hf is set in a metallic crystal, and carries over to other materials less well. On such scales r²SCAN's binding energies of gases were off from measurements by -0.1 to +0.1 eV for Sn, -1.2 to -0.3 eV for Ti, -1.1 to -0.3 eV for Cr, +0.3 to +0.4 eV for Fe and +0.2 to +0.9 eV for Co (at most 0.3%), and no other element was tested. A distance between such a line and another element's has that error too, and shifts between like compounds should be surer. On the molecules by which we chose the PAW files, r²SCAN's shifts differed on average from those of all-electron PySCF, whose whole core relaxes, by 0.19 eV for Ta (6%; 3 molecules; 0.07 eV in the final-state part alone), 0.04 eV for N (1%; 8 molecules; 0.02 eV in the final-state part alone), 0.05 eV for C (1%; 10 molecules; 0.03 eV in the final-state part alone), 0.03 eV for O (2%; 8 molecules; 0.05 eV in the final-state part alone) and 0.04 eV for Hf (2%; 3 molecules; 0.25 eV in the final-state part alone). In tests on a few insulators and semiconductors, a line moved by 0.03 eV on average and 0.16 at most with the holes twice as far apart, at the same coverage (21 holes, in PBEsol); by 0.03 eV on average and 0.10 at most with a thicker slab (9 holes, in PBEsol); by 0.01 eV on average and 0.08 at most with a finer k-mesh (15 holes, in PBEsol); by 0.03 eV on average and 0.13 at most with a cutoff of 600 eV and exact projectors (9 holes, in r²SCAN). Between our thin slabs of one compound, the distance of the substrate's own lines from each other varies by up to about 0.4 eV (0.7 in SrTiO₃). No shift of a surface species from a free molecule was checked against measurements, and such a one also has the error of the face's vacuum level. The lines are for this coverage, and include the field of the species in the other cells. In three PBEsol tests outside metals, a quarter of the coverage moved a line by 0.14 to 0.37 eV, or 14 to 27% of the species' change to the vacuum level. A line also depends on its structure: bonds 0.02 Å shorter moved one molecule's Hf 4f by 0.22 eV.", "substrate": {"about": "Its own lines are of a hole on one atom near the clean slab's middle, which is only 5 Å under its outermost atoms, moved by their initial-state shifts to the mean of that element's atoms there.", "binding_energy_eV": {"Hf 4f7/2": {"r²SCAN": 21.39, "HSE06": 21.39, "PBEsol": 21.0}, "O 1s": {"r²SCAN": 535.3, "HSE06": 535.31, "PBEsol": 535.4}}, "standard_deviation_of_those_atoms'_levels_in_r²SCAN_eV": {"Hf": 0.03, "O": 0.16}, "electronic_permittivity_in_the_slab's_middle_in_r²SCAN": 4.3, "change_of_the_vacuum_level_from_the_clean_face's_in_r²SCAN_eV": -0.5}, "lines": [{"line": "Ta 4f7/2", "atom": "Ta1", "which_is": "Ta in C12H29N3Ta, bonded to 3 N, and to 3 O of the surface", "atoms_like_it_with_itself": 1, "bond_lengths_ang": {"N": [1.78, 2.01, 2.14], "surface O": [2.16, 2.17, 2.33]}, "height_over_the_clean_face's_outermost_heavy_atom_ang": 1.3, "binding_energy_eV": {"r²SCAN": 29.31, "HSE06": 29.2, "PBEsol": 28.86}, "shifts": [{"from": "free Ta(NtBu)(NEt2)3's Ta bonded to 4 N", "eV": {"r²SCAN": 0.48, "HSE06": 0.48, "PBEsol": 0.41}, "initial-state_part_in_r²SCAN_eV": 1.3, "final-state_part_in_r²SCAN_eV": -0.82}], "in_r²SCAN": {"bader_charge_without_and_with_the_hole_e": [2.55, 2.36], "species'_gain_of_bader_electrons_with_the_hole": 0.3, "correction_for_the_hole's_images_already_included_eV": 3.58}}, {"line": "N 1s", "atom": "N2", "which_is": "N in C12H29N3Ta, bonded to 2 C and Ta, and to Hf of the surface", "atoms_like_it_with_itself": 1, "bond_lengths_ang": {"C": [1.48, 1.5], "Ta": [2.14], "surface Hf": [2.55]}, "height_over_the_clean_face's_outermost_heavy_atom_ang": 1.5, "binding_energy_eV": {"r²SCAN": 402.74, "HSE06": 402.82, "PBEsol": 402.89}, "shifts": [{"from": "free Ta(NtBu)(NEt2)3's N bonded to 2 C and Ta", "eV": {"r²SCAN": -0.08, "HSE06": -0.03, "PBEsol": -0.1}, "initial-state_part_in_r²SCAN_eV": 0.86, "final-state_part_in_r²SCAN_eV": -0.94}], "in_r²SCAN": {"bader_charge_without_and_with_the_hole_e": [-1.25, -1.19], "species'_gain_of_bader_electrons_with_the_hole": 0.2, "correction_for_the_hole's_images_already_included_eV": 3.53}}, {"line": "C 1s", "atom": "C3", "which_is": "C in C12H29N3Ta, bonded to 2 H, N and C", "atoms_like_it_with_itself": 4, "bond_lengths_ang": {"H": [1.09, 1.1], "N": [1.47], "C": [1.52]}, "height_over_the_clean_face's_outermost_heavy_atom_ang": 3.9, "binding_energy_eV": {"r²SCAN": 290.33, "HSE06": 290.37, "PBEsol": 290.34}, "shifts": [{"from": "free Ta(NtBu)(NEt2)3's C bonded to 2 H, N and C (the mean of 6 such atoms, at 290.82 eV in r²SCAN, which lie from 290.63 to 291.03)", "eV": {"r²SCAN": -0.49, "HSE06": -0.5, "PBEsol": -0.5}, "initial-state_part_in_r²SCAN_eV": 0.33, "final-state_part_in_r²SCAN_eV": -0.82}], "in_r²SCAN": {"bader_charge_without_and_with_the_hole_e": [0.39, -0.75], "species'_gain_of_bader_electrons_with_the_hole": 0.15, "range_of_the_like_atoms'_initial-state_shifts_from_this_one_eV": [-0.15, 0.27], "correction_for_the_hole's_images_already_included_eV": 3.81}}, {"line": "N 1s", "atom": "N4", "which_is": "N in C12H29N3Ta, bonded to C and Ta", "atoms_like_it_with_itself": 1, "bond_lengths_ang": {"C": [1.44], "Ta": [1.78]}, "height_over_the_clean_face's_outermost_heavy_atom_ang": 2.2, "binding_energy_eV": {"r²SCAN": 401.39, "HSE06": 401.48, "PBEsol": 401.61}, "shifts": [{"from": "free Ta(NtBu)(NEt2)3's N bonded to C and Ta", "eV": {"r²SCAN": -0.17, "HSE06": -0.14, "PBEsol": -0.18}, "initial-state_part_in_r²SCAN_eV": 0.7, "final-state_part_in_r²SCAN_eV": -0.87}], "in_r²SCAN": {"bader_charge_without_and_with_the_hole_e": [-1.23, -1.12], "species'_gain_of_bader_electrons_with_the_hole": 0.21, "correction_for_the_hole's_images_already_included_eV": 3.56}}, {"line": "N 1s", "atom": "N5", "which_is": "N in C12H29N3Ta, bonded to 2 C and Ta", "atoms_like_it_with_itself": 1, "bond_lengths_ang": {"C": [1.46, 1.47], "Ta": [2.01]}, "height_over_the_clean_face's_outermost_heavy_atom_ang": 2.6, "binding_energy_eV": {"r²SCAN": 402.55, "HSE06": 402.58, "PBEsol": 402.73}, "shifts": [{"from": "free Ta(NtBu)(NEt2)3's N bonded to 2 C and Ta", "eV": {"r²SCAN": -0.27, "HSE06": -0.27, "PBEsol": -0.26}, "initial-state_part_in_r²SCAN_eV": 0.67, "final-state_part_in_r²SCAN_eV": -0.94}], "in_r²SCAN": {"bader_charge_without_and_with_the_hole_e": [-1.24, -1.17], "species'_gain_of_bader_electrons_with_the_hole": 0.18, "correction_for_the_hole's_images_already_included_eV": 3.63}}, {"line": "C 1s", "atom": "C6", "which_is": "C in C12H29N3Ta, bonded to N and 3 C", "atoms_like_it_with_itself": 1, "bond_lengths_ang": {"N": [1.44], "C": [1.54, 1.54, 1.54]}, "height_over_the_clean_face's_outermost_heavy_atom_ang": 2.8, "binding_energy_eV": {"r²SCAN": 290.62, "HSE06": 290.69, "PBEsol": 290.7}, "shifts": [{"from": "free Ta(NtBu)(NEt2)3's C bonded to N and 3 C", "eV": {"r²SCAN": -0.19, "HSE06": -0.19, "PBEsol": -0.24}, "initial-state_part_in_r²SCAN_eV": 0.68, "final-state_part_in_r²SCAN_eV": -0.87}], "in_r²SCAN": {"bader_charge_without_and_with_the_hole_e": [0.49, -0.65], "species'_gain_of_bader_electrons_with_the_hole": 0.15, "correction_for_the_hole's_images_already_included_eV": 3.65}}, {"line": "C 1s", "atom": "C7", "which_is": "C in C12H29N3Ta, bonded to 3 H and C", "atoms_like_it_with_itself": 7, "bond_lengths_ang": {"H": [1.09, 1.09, 1.09], "C": [1.53]}, "height_over_the_clean_face's_outermost_heavy_atom_ang": 3.2, "binding_energy_eV": {"r²SCAN": 289.55, "HSE06": 289.57, "PBEsol": 289.53}, "shifts": [{"from": "free Ta(NtBu)(NEt2)3's C bonded to 3 H and C (the mean of 6 such atoms, at 290.05 eV in r²SCAN, which lie from 289.90 to 290.23)", "eV": {"r²SCAN": -0.5, "HSE06": -0.49, "PBEsol": -0.53}, "initial-state_part_in_r²SCAN_eV": 0.48, "final-state_part_in_r²SCAN_eV": -0.98}], "in_r²SCAN": {"bader_charge_without_and_with_the_hole_e": [0.02, -1.11], "species'_gain_of_bader_electrons_with_the_hole": 0.15, "range_of_the_like_atoms'_initial-state_shifts_from_this_one_eV": [-0.29, 0.23], "correction_for_the_hole's_images_already_included_eV": 3.69}}, {"line": "O 1s", "atom": "O8", "which_is": "surface O bonded to H and 2 Hf, and to Ta of the species", "atoms_like_it_with_itself": 1, "bond_lengths_ang": {"H": [0.96], "Hf": [2.17, 2.37], "species Ta": [2.17]}, "height_over_the_clean_face's_outermost_heavy_atom_ang": 0.1, "binding_energy_eV": {"r²SCAN": 537.27, "HSE06": 537.3, "PBEsol": 537.24}, "shifts": [{"from": "the substrate's own line", "eV": {"r²SCAN": 1.97, "HSE06": 1.99, "PBEsol": 1.84}, "initial-state_part_in_r²SCAN_eV": 1.13, "final-state_part_in_r²SCAN_eV": 0.84}], "in_r²SCAN": {"bader_charge_without_and_with_the_hole_e": [-1.35, -0.87], "correction_for_the_hole's_images_already_included_eV": 3.39}}, {"line": "Hf 4f7/2", "atom": "Hf9", "which_is": "surface Hf bonded to 6 O, and to N of the species", "atoms_like_it_with_itself": 1, "bond_lengths_ang": {"O": [2.01, 2.07, 2.12, 2.13, 2.16, 2.51], "species N": [2.55]}, "height_over_the_clean_face's_outermost_heavy_atom_ang": -0.9, "binding_energy_eV": {"r²SCAN": 21.32, "HSE06": 21.35, "PBEsol": 20.93}, "shifts": [{"from": "the substrate's own line", "eV": {"r²SCAN": -0.07, "HSE06": -0.04, "PBEsol": -0.07}, "initial-state_part_in_r²SCAN_eV": -0.06, "final-state_part_in_r²SCAN_eV": -0.01}], "in_r²SCAN": {"bader_charge_without_and_with_the_hole_e": [2.63, 2.74], "correction_for_the_hole's_images_already_included_eV": 3.33}}, {"line": "O 1s", "atom": "O10", "which_is": "surface O bonded to 2 Hf, and to Ta of the species", "atoms_like_it_with_itself": 2, "bond_lengths_ang": {"Hf": [2.03, 2.12], "species Ta": [2.16]}, "height_over_the_clean_face's_outermost_heavy_atom_ang": -0.6, "binding_energy_eV": {"r²SCAN": 534.88, "HSE06": 534.88, "PBEsol": 534.98}, "shifts": [{"from": "the substrate's own line", "eV": {"r²SCAN": -0.42, "HSE06": -0.43, "PBEsol": -0.43}, "initial-state_part_in_r²SCAN_eV": -0.39, "final-state_part_in_r²SCAN_eV": -0.03}], "in_r²SCAN": {"bader_charge_without_and_with_the_hole_e": [-1.32, -0.8], "range_of_the_like_atoms'_initial-state_shifts_from_this_one_eV": [0.0, 0.14], "correction_for_the_hole's_images_already_included_eV": 3.36}}], "agreement_of_the_functionals": {"shifts_whose_sign_they_agree_on": 8, "shifts_whose_sign_they_disagree_on": 0, "other_shifts_within_0.1_eV_of_zero_in_one_or_more": 2, "their_mean_span": "0.05 eV, or 10% of the shifts' mean size"}, "clean_face's_top_atoms'_binding_energies_in_r²SCAN_eV": ["O bonded to H and 2 Hf, 0.0 Å deep: 536.45", "Hf bonded to 6 O, 1.2 Å deep: 21.38", "Hf bonded to 7 O, 1.5 Å deep: 21.54", "O bonded to 2 Hf, 0.3 Å deep: 534.67", "O bonded to 3 Hf, 1.7 Å deep: 535.20", "O bonded to 4 Hf, 2.8 Å deep: 535.68", "O bonded to H and 2 Hf, 0.7 Å deep: 536.60"], "structure": {"about": "In Å, with z along the outward normal. The atoms with lines are numbered, and the rest of the species and the slab's nearest atoms follow.", "cell_ang": [[10.179, 0.0, 0.0], [0.0, 10.368, 0.0], [0.0, 0.0, 27.0]], "atoms": ["Ta1 0.00 0.00 0.00", "N2 -1.92 0.93 0.22", "C3 1.64 0.27 2.61", "N4 -0.32 -1.49 0.93", "N5 1.16 0.91 1.38", "C6 -0.57 -2.75 1.56", "C7 -1.57 2.76 1.97", "O8 1.56 -0.92 -1.18", "Hf9 -2.67 0.54 -2.19", "O10 -0.89 -0.56 -1.88", "C -1.10 -2.54 2.99", "C 0.72 -3.59 1.63", "C -1.62 -3.51 0.74", "H -0.35 -2.03 3.60", "H -1.32 -3.50 3.45", "H -2.00 -1.93 2.98", "H 0.53 -4.53 2.14", "H 1.49 -3.05 2.20", "H 1.09 -3.79 0.63", "H -1.31 -3.51 -0.31", "H -2.60 -3.03 0.82", "H -1.73 -4.55 1.07", "C 0.82 0.63 3.84", "C 1.62 2.30 1.29", "C 3.08 2.43 0.86", "H -0.22 0.32 3.71", "H 0.84 1.70 4.06", "H 1.22 0.11 4.72", "H 1.61 -0.81 2.46", "H 2.68 0.55 2.78", "H 1.52 2.77 2.28", "H 0.98 2.86 0.62", "H 3.75 1.91 1.54", "H 3.39 3.48 0.82", "H 3.24 2.00 -0.14", "C -4.17 0.70 1.43", "C -2.74 0.22 1.25", "C -1.94 2.37 0.54", "H -4.65 0.07 2.19", "H -4.73 0.62 0.51", "H -4.23 1.73 1.78", "H -2.75 -0.83 0.99", "H -2.22 0.28 2.21", "H -1.28 2.90 -0.16", "H -2.96 2.72 0.39", "H -1.39 3.84 2.01", "H -2.36 2.53 2.68", "H -0.67 2.25 2.30", "H 2.07 -1.64 -0.78", "H -3.00 -6.77 -0.91", "O -4.26 1.60 -1.58", "Hf 0.19 -2.05 -2.75", "H -3.18 -1.77 -0.77", "O -1.54 2.11 -2.95", "H 2.14 -6.75 -0.93", "O -3.67 -1.07 -1.21", "H -0.35 -5.03 -1.47", "O -3.31 -0.82 -3.74", "Hf 2.33 0.61 -2.51", "O 1.00 -3.48 -1.57", "H 4.77 0.31 -1.67", "O 0.89 1.56 -1.48", "O -3.63 -6.17 -1.32", "O 1.47 -6.17 -1.31", "O -3.84 1.70 -4.09", "O -0.96 -5.63 -1.93", "O 1.74 -0.87 -3.80", "O 4.13 -0.37 -2.00", "O -1.51 -3.11 -3.05", "Hf -2.80 -4.60 -2.49", "O 3.51 2.17 -2.99", "O -0.57 -1.32 -4.65"]}, "run_times": ["the ground state of a slab in VASP, in PBEsol and then r²SCAN and then HSE06, with its answer to a field (164 atoms): 2,559 s on 16 vCPUs (Intel Xeon).", "a core hole of a slab in VASP, in PBEsol and then r²SCAN and then HSE06, 10 runs (164 atoms): 1,702 to 2,560 s each on 16 vCPUs (AMD EPYC, Intel Xeon)."]}